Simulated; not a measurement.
{"formula": "Ti3AlC4", "space_group": "Pm-3m", "property": "plasma frequency and Fermi velocity", "method": {"name": "r²SCAN", "program": "The DFT code and BoltzTraP2 26.3.1", "known_error": "In our tests on 28 metals, its plasma frequencies missed the measured ones by 13% in the median and were mostly too high, most of all in the magnets Fe and FeSn, at 1.7 and 2.6 times the measured."}, "notes": ["BoltzTraP2 interpolated the bands from 110 irreducible k-points. The sums over the Fermi surface are at 300 K, without spin–orbit coupling. The plasma frequency is Drude's, unscreened. All electrons are taken to have one mean free path λ, which isn't calculated. Correlations that make electrons heavier are left out."], "structure": {"cell": {"a": 4.314}, "sites": [["Ti", "3c", 0, 0.5, 0.5], ["Al", "1a", 0, 0, 0], ["C", "1b", 0.5, 0.5, 0.5], ["C", "3d", 0.5, 0, 0]], "relaxed_in": "r²SCAN", "starting_structure": "an ordered model of a disordered alloy, made by putting other elements into a structure from the Materials Project or the Crystallography Open Database and relaxing it with the learned potential PET-OMat"}, "values": {"plasma_frequency_eV": 4.58, "rms_fermi_velocity_1e5_m_per_s": 4.81, "resistivity_times_mean_free_path_1e-16_ohm_m2": 12.0}, "ground_state": {"method": "r²SCAN", "program": "dft", "energy_above_hull_meV_per_atom": 233, "magnetic_order": "none"}, "run_times": {"this_property": ["r²SCAN single point with band energies, 3 runs (8 atoms, 9×9×9 k-mesh): from 6 s (bands at 56 k-points) to 11 s (bands at 320 k-points) on 4 vCPUs (AMD EPYC), summing to 23 s.", "BoltzTraP2, band interpolation and Boltzmann transport, 2 runs (8 atoms, 6 bands): 4 s (56 irreducible k-points) and 4 s (110 irreducible k-points) on 4 vCPUs (AMD EPYC).", "Together these used 2.1 vCPU-minutes."]}}